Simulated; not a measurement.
{"formula": "CsTlPaCl6", "space_group": "P-31c", "property": "orbital make-up of the electronic states", "method": {"name": "r²SCAN+rVV10, with Löwdin's projections of the states", "program": "our DFT code", "known_error": "In our tests on 61 crystals, our DFT code and VASP agreed within 0.05 eV on a centre and 1 point on a share nine times in ten, but another choice of orbitals often changes a share by 10 to 60% of itself, and typically moves a centre by 0.1 eV, or by 0.3 for an early metal's d and 0.7 for a metal's p."}, "notes": ["Our DFT code projects the states on free atoms' orbitals, made orthogonal by Löwdin's method, and our own script averages over energy, so counts and shares are approximate.", "A shell's centre is the mean energy of the middle 80% of its filled states, over all its element's atoms, and its marks are the means around their 10% and 90% points. Its count includes its share of the bonds, so a formally empty shell has one too.", "Energies are from the valence-band top, and states are counted down to −12 eV, or −17 for Cs 5p, Tl 6s, Tl 6p, Pa 6d and Cl 3p. A shell may have gaps between its marks, so its centre is a mean and needn't be a level. Weight in a distant band can pull a mark far out, and the centre too.", "In reality the 5f states of Pa are much changed by spin–orbit coupling and by correlation, which are left out, so their figures are only a rough guide.", "The shares of the highest filled and the lowest empty state are means over any states that are degenerate with them. Those within 0.3 eV can differ, since a flatter band nearby can outweigh that state.", "The rest of the states lies in shells that aren't named, such as most elements' outer s, or in no orbital, as between the atoms. Most metals' empty p shells aren't projected on, so their neighbours' counts and shares take in part of that weight.", "The empty d shell of Cs isn't projected on, so the other atoms' shares take in part of that weight.", "The d shell of Pa is wide enough to take in part of the neighbours' states, so its weight in the filled states can be too high.", "These states are calculated without spin–orbit coupling, which would split Cs 5p and Tl 6p.", "The remaining notes are on the crystal's structure and ground state.", "Few compounds of Pa have been made, so a missing competing phase is likelier than usual.", "A partly filled 5f shell has several states in r²SCAN, and a calculation can end in one that is up to 0.1 eV per atom above the lowest, with another gap and another ranking of the magnetic orders.", "r²SCAN puts the filled 5f levels of protactinium too high and the empty ones too low, so the real gap may be much wider than r²SCAN's, as it was by 1.5 to 2 eV in our tests of three dioxides.", "With spin–orbit coupling a gap in r²SCAN+rVV10 is usually too narrow, so it needn't be nearer the real one than the gap without.", "r²SCAN+rVV10 can choose the wrong magnetic order, or give one to a crystal that really has none."], "caution": "The crystal's structure or ground state is in some doubt; see the notes after the results.", "structure": {"cell": {"a": 8.278, "c": 10.547}, "sites": [["Cs", "2c", "1/3", "2/3", 0.25], ["Tl", "2b", 0, 0, 0], ["Pa", "2d", "2/3", "1/3", 0.25], ["Cl", "12i", 0.0774, 0.3935, 0.6091]], "relaxed_in": "r²SCAN+rVV10", "starting_structure": "a calculated one from the Alexandria database"}, "values": {"filled_shells": {"Cs 5p": {"electrons_per_atom": 6.0, "centre_eV": -8.83, "lower_mark_eV": -8.9, "upper_mark_eV": -8.7}, "Tl 6s": {"electrons_per_atom": 2.0, "centre_eV": -5.42, "lower_mark_eV": -6.6, "upper_mark_eV": -2.9}, "Tl 6p": {"electrons_per_atom": 0.6, "centre_eV": null, "lower_mark_eV": null, "upper_mark_eV": -3.8}, "Pa 6d": {"electrons_per_atom": 2.2, "centre_eV": null, "lower_mark_eV": null, "upper_mark_eV": -4.1}, "Pa 5f": {"electrons_per_atom": 1.8, "centre_eV": -1.6, "lower_mark_eV": -4.1, "upper_mark_eV": 0.0}, "Cl 3p": {"electrons_per_atom": 5.4, "centre_eV": -4.06, "lower_mark_eV": -5.2, "upper_mark_eV": -3.2}}, "shares_within_0.3_eV_of_the_valence_band_top_percent": {"Pa 5f": 100}, "shares_within_0.3_eV_of_the_conduction_band_bottom_percent": {"Pa 5f": 82, "Cl 3p": 8, "Tl 6p": 5, "Pa 6d": 1, "the rest": 4}, "shares_of_the_highest_filled_state_percent": {"Pa 5f": 100}, "shares_of_the_lowest_empty_state_percent": {"Pa 5f": 73, "Tl 6p": 17, "Cl 3p": 4, "Pa 6d": 2, "the rest": 4}, "other_spins_edge_below_the_valence_band_top_eV": 2.67, "other_spins_edge_above_the_conduction_band_bottom_eV": 0.18, "top_and_bottom_have_opposite_spins": false}, "ground_state": {"method": "r²SCAN+rVV10", "program": "our DFT code", "energy_above_hull_meV_per_atom": 58, "magnetic_order": "ferromagnetic", "kind_of_order_is_decided_in_this_method": false}, "notes_on_the_results": {"notes": ["Part of Tl 6p lies far down, among the s bands, which pull its lower mark down to −16.1 eV, and can pull its centre too, which comes out at −6.69 eV, so neither is given as a value.", "Part of Pa 6d lies far down, among the s bands, which pull its lower mark down to −16.4 eV, and can pull its centre too, which comes out at −6.94 eV, so neither is given as a value.", "The highest energy at which Cs 5p holds most of the states is −8.75 eV, and the next band begins 2.10 eV above that.", "The remaining notes are on the crystal's structure and ground state.", "The ground state's moments on protactinium are the spins alone, without the orbital moments that spin–orbit coupling brings. The real moments on protactinium, and their order, may be quite different, or they may vanish.", "The magnetic order is undecided, since the lowest states are too close to rank with confidence. The spins lie 7.1 Å or more apart and hardly couple, so they would be paramagnetic at all but the lowest temperatures.", "The gap depends on the order: in r²SCAN+rVV10 and on the same k-points, another state, with opposed spins and no net moment, has a gap that is 0.05 eV wider."]}, "run_times": {"this_property": ["Our DFT code, r²SCAN+rVV10 single point with density of states (18 atoms, 48 k-points, 384-point k-mesh for the density of states, spin-polarised): 89 s on 16 vCPUs (Intel Xeon)."]}}